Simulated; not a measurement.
{"formula": "Sr3CaIr", "space_group": "C2/c", "property": "Bader charges", "method": {"name": "r²SCAN+rVV10, with Bader's analysis of the density", "program": "our DFT code", "known_error": "In our tests on over 100 crystals, our DFT code's and VASP's mean charges of an element differed by 0.01 e in the median, and by about 0.3 e at most, in perchlorates, where our DFT code's match a calculation with all the electrons."}, "notes": ["Sites are numbered by element in the order of the structure's list, and are given only where an element's atoms differ by 0.05 e or more.", "A Bader charge is not an oxidation state: in a salt it's usually smaller, and in an alloy it also counts how the atoms share the space.", "Our own script averages the atoms' charges, and gives any maximum of the density on a bond between two like atoms of a non-metal or metalloid to those atoms.", "Electrons between the atoms, as in an electride, count as an atom's unless the density has a maximum there.", "The values leave out spin–orbit coupling."], "values": {"mean_charges_e": {"Sr": 0.77, "Ca": 0.62, "Ir": -2.94}, "charges_of_unlike_sites_e": {"Sr1": 0.73, "Sr2": 0.85, "Sr3": 0.74}, "mean_basin_volumes_Å3": {"Sr": 37.5, "Ca": 34.9, "Ir": 60.0}}, "structure": {"cell": {"a": 13.717, "b": 8.921, "c": 13.703, "beta": 98.64}, "sites": [["Sr", "8f", 0.1118, 0.235, 0.1373], ["Sr", "8f", 0.1204, 0.4555, 0.8742], ["Sr", "8f", 0.1374, 0.2451, 0.6125], ["Ca", "8f", 0.131, 0.0486, 0.8756], ["Ir", "4c", 0.25, 0.25, 0], ["Ir", "4e", 0, 0.7716, 0.25]], "relaxed_in": "r²SCAN+rVV10", "starting_structure": "a calculated one from the Alexandria database"}, "ground_state": {"method": "r²SCAN+rVV10", "program": "our DFT code", "energy_above_hull_meV_per_atom": 67, "magnetic_order": "none"}, "run_times": {"this_property": ["Our DFT code, r²SCAN+rVV10 single point with Bader charges (20 atoms, 108 k-points): 84 s on 16 vCPUs (Intel Xeon)."]}}